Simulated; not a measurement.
{"formula": "Cu2MnSnS4", "space_group": "I-42m", "property": "Bader charges", "method": {"name": "r²SCAN, with Bader's analysis of the density", "program": "our DFT code", "known_error": "In our tests on over 100 crystals, our DFT code's and VASP's mean charges of an element differed by 0.01 e in the median, and by about 0.3 e at most, in perchlorates, where our DFT code's match a calculation with all the electrons."}, "notes": ["A Bader charge is not an oxidation state: in a salt it's usually smaller, and in an alloy it also counts how the atoms share the space.", "Our own script averages the atoms' charges, and gives any maximum of the density on a bond between two like atoms of a non-metal or metalloid to those atoms.", "The values leave out spin–orbit coupling.", "The remaining notes are on the crystal's structure and ground state.", "r²SCAN can choose the wrong magnetic order, or give one to a crystal that really has none."], "caution": "The crystal's structure or ground state is in some doubt; see the notes after the results.", "values": {"mean_charges_e": {"Cu": 0.54, "Mn": 1.2, "Sn": 1.52, "S": -0.95}, "mean_basin_volumes_Å3": {"Cu": 13.9, "Mn": 14.0, "Sn": 18.6, "S": 25.5}}, "structure": {"cell": {"a": 5.484, "c": 10.808}, "sites": [["Cu", "4d", 0, 0.5, 0.25], ["Mn", "2a", 0, 0, 0], ["Sn", "2b", 0, 0, 0.5], ["S", "8i", 0.2481, 0.2481, 0.1349]], "relaxed_in": "r²SCAN", "starting_structure": "a calculated one from the Materials Project"}, "ground_state": {"method": "r²SCAN", "program": "our DFT code", "energy_above_hull_meV_per_atom": 7, "magnetic_order": "antiferromagnetic"}, "notes_on_the_results": {"notes": ["The remaining notes are on the crystal's structure and ground state.", "Without a U, the gap in r²SCAN of a compound with moments on an open d shell can be several times too narrow."]}, "run_times": {"this_property": ["Our DFT code, r²SCAN single point with Bader charges (16 atoms, 128 k-points, spin-polarised): 91 s on 16 vCPUs (AMD EPYC)."]}}